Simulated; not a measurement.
{"formula": "HgIn4Te3", "space_group": "P2/c", "property": "relaxed structure and formation energy", "method": {"name": "r²SCAN+rVV10", "program": "dft", "known_error": "On compounds with a large volume per atom in our tests, it missed measured formation enthalpies by 0.06 eV per atom and volumes by 1.7% on average. Its competing phases and elements may have used any of our builds. Put on one zero, their energies agreed within 0.13 meV per atom in nine of ten, but about one magnetic run in fifty ended in another state."}, "notes": ["A learned potential took the relaxation's first steps, and DFT finished it. No distortion of lower symmetry was looked for, except any that an order of spins or orbitals brings, so the crystal may be unstable against one.", "The values with spin–orbit coupling rest on a further run, with no atom moved. All the others leave it out.", "The hull is built from a list of measured and predicted phases of these elements, in the same method. Most of those were relaxed by a learned potential and then loosely by DFT, which in a few left the potential's cell as it was.", "The states at the Fermi level are averaged over about 0.1 eV.", "A label such as In1 counts that element's sites, in the structure's order.", "The formation energy is relative to solid Hg, fcc In and trigonal Te.", "Our list of phases has no other structure of this formula, so none was compared."], "structure": {"cell": {"a": 7.596, "b": 8.728, "c": 7.469, "beta": 109.14}, "sites": [["Hg", "2e", 0, 0.1294, 0.25], ["In", "4g", 0.2427, 0.1171, 0.9996], ["In", "4g", 0.2439, 0.3726, 0.4943], ["Te", "2e", 0, 0.6278, 0.25], ["Te", "2f", 0.5, 0.374, 0.25], ["Te", "2f", 0.5, 0.8676, 0.25]], "relaxed_in": "r²SCAN+rVV10", "before_relaxation": {"source": "a calculated one from the Alexandria database", "space_group": "P2/c", "cell": {"a": 7.751, "b": 8.804, "c": 7.694, "beta": 109.06}, "sites": [["Hg", "2e", 0, 0.1331, 0.25], ["In", "4g", 0.2485, 0.119, 0.9997], ["In", "4g", 0.2482, 0.3775, 0.4988], ["Te", "2e", 0, 0.6289, 0.25], ["Te", "2f", 0.5, 0.3723, 0.25], ["Te", "2f", 0.5, 0.8678, 0.25]]}}, "values": {"formation_energy_eV_per_atom": -0.294, "energy_above_hull_meV_per_atom": 42, "cohesive_energy_eV_per_atom": 2.65, "band_gap_eV": 0.0, "states_at_fermi_level_per_eV_per_atom": 0.31, "unenhanced_sommerfeld_coefficient_mJ_per_K2_per_mol_of_atoms": 0.72, "density_g_per_cm3": 7.4, "volume_Å3_per_atom": 29.24, "magnetic_order": "none", "formation_energy_with_spin_orbit_eV_per_atom": -0.296, "band_gap_with_spin_orbit_eV": 0.0, "states_at_fermi_level_with_spin_orbit_per_eV_per_atom": 0.31, "dimensions_of_bonding": 3, "is_polar": false, "nearest_neighbours_Å": {"Hg–In": 3.01, "In–Te": 3.06}, "neighbours": {"Hg": "6 In (2 at 3.01, 2 at 3.03 and 2 at 3.04 Å) [octahedron]", "In1": "2 Hg at 3.03 and 3.04 Å and 4 Te at 3.10 to 3.15 Å [InTe₄, with angles of 86, 89, 90 and 178°]", "In2": "1 Hg at 3.01 Å and 5 Te at 3.06 to 3.14 Å", "Te1": "6 In (2 at 3.07, 2 at 3.08 and 2 at 3.10 Å)", "Te2": "6 In (2 at 3.07, 2 at 3.14 and 2 at 3.15 Å)", "Te3": "6 In (2 at 3.06, 2 at 3.11 and 2 at 3.12 Å)"}, "lowest_mixture_of_other_formulas": [{"formula": "InTe", "space_group": "R3m", "share_of_atoms": 0.75, "formation_energy_eV_per_atom": -0.439, "structure_is_by_analogy": true}, {"formula": "HgIn", "space_group": "R-3m", "share_of_atoms": 0.25, "formation_energy_eV_per_atom": -0.027, "structure_is_from": "the Materials Project"}], "energy_above_that_mixture_meV_per_atom": 42}, "notes_on_the_results": {"notes": ["Through its 4 Te, In1 shares edges with 5 In, and corners with 10 In (In–Te–In 86 to 179°). Through its 5 Te, In2 shares edges with 8 In, and corners with 9 In (In–Te–In 87 to 180°). That count leaves out Hg.", "No moments survive from a start with parallel spins."]}, "run_times": {"relaxation_and_ground_state": ["The learned potential PET-MAD, first guess at the structure, which DFT may not use (16 atoms): 13 s on 4 vCPUs (Intel Xeon).", "r²SCAN+rVV10 single point, 3 runs (16 atoms): from 18 s (3×3×3 k-mesh, spin-polarised) to 36 s (72 k-points, spin-polarised, light settings) on 4 vCPUs (Intel Xeon), summing to 89 s.", "r²SCAN+rVV10 single point (16 atoms, 192 k-points): 15 s on 16 vCPUs (Intel Xeon 6975P-C).", "r²SCAN+rVV10 relaxation (16 atoms, 90 k-points, 6 steps): 66 s on 4 vCPUs (Intel Xeon Platinum 8488C).", "r²SCAN+rVV10 relaxation (16 atoms, 192 k-points, 4 steps): 25 s on 16 vCPUs (AMD EPYC).", "r²SCAN+rVV10 single point with band energies (16 atoms, 120 k-points, bands at 171 k-points): 63 s on 4 vCPUs (AMD EPYC 9R45).", "r²SCAN+rVV10 single point with density of states (16 atoms, 40 k-points, 320-point k-mesh for the density of states): 17 s on 16 vCPUs (AMD EPYC).", "r²SCAN+rVV10+SOC single point with density of states (16 atoms, 40 k-points, 320-point k-mesh for the density of states): 5 s on one H100 GPU.", "Together these used 31 vCPU-minutes and 5 s of an H100."]}}